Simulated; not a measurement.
{"formula": "SrSiO3", "space_group": "P-1", "property": "point defect", "of": {"defect": "interstitial Si"}, "method": {"name": "HSE06 supercell at one k-point, with the atoms held where r²SCAN left them after a search in PBEsol, and corrected for its size", "program": "VASP 6.6.1, with our DFT code for the band gap and the permittivities, and pydefect 0.10.1 for the correction", "known_error": "This sort of defect wasn't checked systematically, but donors' levels deeper than 0.1 eV were 0.3 eV from measured ones on average, and anion vacancies' 0.5 eV."}, "notes": ["Charges from +4 to −2 were calculated, in a supercell of 90 atoms whose images lie 11.0 Å apart. There, at one mean-value k-point, away from Γ, VASP relaxed 26 defect structures with PBEsol, and then, with r²SCAN, the best at each charge that the defect held. A relaxation stops, often at its first step in the second functional, once it is predicted to gain under 4 meV more in the first or 8 meV in the second, and that gain is counted. One that runs out of steps may have up to 50 meV left. The size correction (after Kumagai and Oba) uses a static permittivity of 7.7 to 8.3 by axis.", "Each charge's spin was chosen at a k-point that splits degenerate levels, and in PBEsol unless another came close there, so a higher one may be the true one. Only its likeliest places were calculated, so a lower one may have been missed. Only the nearest neighbours are listed, so longer bonds may be left out.", "The remaining notes are on the crystal's structure and ground state.", "A real form can lie above another if it is made at high pressure or temperature. DFT can also misrank two forms, as r²SCAN puts rutile above anatase, and hcp Co above bcc.", "The gap in r²SCAN is typically 20 to 30% too narrow, by our tests."], "caution": "Some of these results are doubtful; see the notes after them.", "structure": {"cell": {"a": 6.944, "b": 6.957, "c": 9.705, "alpha": 69.54, "beta": 83.24, "gamma": 75.49}, "sites": [["Sr", "2i", 0.0789, 0.4124, 0.3373], ["Sr", "2i", 0.2402, 0.251, 0.9976], ["Sr", "2i", 0.4127, 0.7704, 0.349], ["Si", "2i", 0.0445, 0.0179, 0.7044], ["Si", "2i", 0.2691, 0.7698, 0.9786], ["Si", "2i", 0.3849, 0.6636, 0.7071], ["O", "2i", 0.0318, 0.7413, 0.3943], ["O", "2i", 0.1335, 0.6034, 0.0554], ["O", "2i", 0.1363, 0.1009, 0.2611], ["O", "2i", 0.1373, 0.9937, 0.862], ["O", "2i", 0.2342, 0.8939, 0.622], ["O", "2i", 0.2731, 0.4756, 0.7377], ["O", "2i", 0.3822, 0.8371, 0.0824], ["O", "2i", 0.4254, 0.3718, 0.4004], ["O", "2i", 0.4403, 0.6866, 0.8612]], "relaxed_in": "r²SCAN", "starting_structure": "a calculated one from the Materials Project"}, "values": {"host_band_gap_eV": 6.19, "stable_charges": [4, 2, 0, -1, -2], "further_charges_may_be_stable": true, "transition_levels": [{"charges": "+4/+2", "above_valence_band_eV": 2.63, "below_conduction_band_eV": 3.56}, {"charges": "+2/0", "above_valence_band_eV": 4.05, "below_conduction_band_eV": 2.14}, {"charges": "0/-1", "above_valence_band_eV": 4.58, "below_conduction_band_eV": 1.61}, {"charges": "-1/-2", "above_valence_band_eV": 5.59, "below_conduction_band_eV": 0.6}]}, "ground_state": {"method": "r²SCAN", "program": "our DFT code", "energy_above_hull_meV_per_atom": 16, "magnetic_order": "none"}, "notes_on_the_results": {"notes": ["VASP then ran HSE06 on seven of the defect's structures and on the perfect cell, with the atoms held. Those are the states that were stable in r²SCAN or might become so, and the hybrid hasn't tested any other charge. The valence-band top is the perfect cell's highest level, moved by r²SCAN's step from its k-point to the true top, and the gap of 6.2 eV is HSE06's by our DFT code.", "As the Fermi level rises through the gap, the defect's charge goes from +4 to +2, then 0, then −1, then −2. (+4/+2) lies 2.63 eV above the valence-band top and 3.56 eV below the conduction-band bottom. It takes more than one electron at once (negative U), and there the charge +3 lies 0.72 eV higher. (+2/0) lies 4.05 eV above the valence-band top and 2.14 eV below the conduction-band bottom. It takes more than one electron at once, but there the charge +1 lies 0.03 eV higher, so near that a negative U isn't shown. (0/−1) lies 4.58 eV above the valence-band top and 1.61 eV below the conduction-band bottom. (−1/−2) lies 5.59 eV above the valence-band top and 0.60 eV below the conduction-band bottom.", "Counting from the valence-band top, the study from r²SCAN's energies, in the same gap, has (+4/+2) at 2.63 eV; (+2/+1) at 4.06 eV; (+1/0) at 4.07 eV; (0/−1) at 4.39 eV; (−1/−2) at 5.61 eV.", "At a charge of +2, it has 3 O at 1.73 to 1.79 Å, and one Sr atom has moved 0.9 Å away from it. At a charge of 0, it has 4 O at 2.24 to 2.48 Å. At a charge of +4, it has 4 O at 1.64 Å, and 2 Sr atoms have moved 0.8 to 1.0 Å away from it. At a charge of −1, with one unpaired electron and 62% of the atoms' spin on one Si, it has 1 O at 1.76 Å, and one O atom has moved 1.0 Å away from it. At a charge of −2, it has 1 O at 1.83 Å, and one O atom has moved 1.0 Å away from it.", "HSE06 often makes so wide a gap too narrow, by a few tenths of an eV or, in the widest, by over 2 eV, so levels may lie further from one edge or both than is given, and one just inside the true gap may be missed.", "The remaining notes are on the crystal's structure and ground state.", "The crystal lies 16 meV per atom above another structure of this formula, a measured one (COD 2006166) in space group C2/c."]}, "run_times": {"this_property": ["Our DFT code, r²SCAN single point (30 atoms, 24 k-points): 8 s on 16 vCPUs (AMD EPYC).", "Our DFT code, HSE06 single point with band energies (30 atoms, 18 k-points, bands at 3 k-points): 2.3 min on 16 vCPUs (AMD EPYC).", "Our DFT code, r²SCAN single point with band energies (30 atoms, 60 k-points, bands at 4 k-points): 12 s on 16 vCPUs (AMD EPYC).", "Our DFT code, r²SCAN DFPT Γ-point phonons, permittivity and Born charges with their ground state (30 atoms, 24 k-points, further k-points of its own for the field's response): 94 s on 16 vCPUs (AMD EPYC).", "pydefect, finite-size charge corrections, 33 runs: 2 to 4 s each on 4 vCPUs, summing to 77 s.", "Its runs, timed or not, include those on the perfect crystal, and the semilocal search for the defect's structures."]}}